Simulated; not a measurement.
{"formula": "K2In2RuO6", "space_group": "C2/m", "property": "Bader charges", "method": {"name": "r²SCAN, with Bader's analysis of the density", "program": "our DFT code", "known_error": "In our tests on over 100 crystals, our DFT code's and VASP's mean charges of an element differed by 0.01 e in the median, and by about 0.3 e at most, in perchlorates, where our DFT code's match a calculation with all the electrons."}, "notes": ["A Bader charge is not an oxidation state: in a salt it's usually smaller, and in an alloy it also counts how the atoms share the space.", "Our own script averages the atoms' charges, and gives any maximum of the density on a bond between two like atoms of a non-metal or metalloid to those atoms.", "The remaining notes are on the crystal's structure and ground state.", "r²SCAN can choose the wrong magnetic order, or give one to a crystal that really has none."], "caution": "The crystal's structure or ground state is in some doubt; see the notes after the results.", "values": {"mean_charges_e": {"K": 0.85, "In": 1.87, "Ru": 1.83, "O": -1.21}, "mean_basin_volumes_Å3": {"K": 18.8, "In": 12.3, "Ru": 11.2, "O": 14.7}}, "structure": {"cell": {"a": 5.615, "b": 9.552, "c": 6.437, "beta": 106.62}, "sites": [["K", "4g", 0, 0.1677, 0], ["In", "4h", 0, 0.3356, 0.5], ["Ru", "2c", 0, 0, 0.5], ["O", "4i", 0.2516, 0, 0.326], ["O", "8j", 0.2113, 0.1556, 0.6725]], "relaxed_in": "r²SCAN", "starting_structure": "a calculated one from the Alexandria database"}, "ground_state": {"method": "r²SCAN", "program": "our DFT code", "energy_above_hull_meV_per_atom": 32, "magnetic_order": "ferromagnetic", "kind_of_order_is_decided_in_this_method": false}, "notes_on_the_results": {"notes": ["The basins leave out 2% of the cell, where the density is under 0.001 electrons per bohr³.", "The remaining notes are on the crystal's structure and ground state.", "The magnetic order is undecided, since an order that lay near or below parallel spins in rougher runs has no final run on this structure.", "The gap depends on the magnetic order: on the k-points of the final runs in r²SCAN, an order with opposed spins at +10.2 meV per Ru has a gap about 0.4 eV wider than the given order's.", "A distortion to a lower symmetry strains the crystal by up to 0.9% and shifts atoms by up to 0.02 Å, which is averaged out in the structure that is given.", "Without a U, the gap in r²SCAN of a compound with moments on an open d shell can be several times too narrow.", "The ground state leaves out spin–orbit coupling, which is strong on Ru, and can change or remove the moments, and with them the order and any gap."]}, "run_times": {"this_property": ["Our DFT code, r²SCAN single point with Bader charges (22 atoms, 120 k-points, spin-polarised): 79 s on 16 vCPUs (Intel Xeon)."]}}